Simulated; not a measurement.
{"property": "hyperfine couplings of a paramagnetic defect, as ESR and ENDOR would see them", "host": "α-quartz SiO₂", "formula": "SiO2", "defect": "Au on a site of Si", "symbol": "Au_Si", "charge": -2, "spin_S": "1/2", "method": "Every coupling is calculated by DFT, and not measured, in the plane-wave PAW program VASP 6.6.1 (a patched build), with the tensors as in Szász, Hornos, Marsman and Gali (Phys. Rev. B 88, 075202). Each is under its method's name: the screened hybrid HSE06; DD-PBE0, an unscreened hybrid with a share of 1/ε∞ = 0.417 of exact exchange (with ε∞ from r²SCAN in our DFT code); the meta-GGA r²SCAN; or the GGA PBEsol. With less exact exchange a trapped carrier tends to spread further. The cell has 144 sites, on r²SCAN's lattice from our DFT code, with the Γ point alone, a cutoff of 400 eV and the PAW files Au, O and Si_GW. The starting structure and the spin came from an earlier search over sites, shapes and spins, in r²SCAN and HSE06 in our DFT code. HSE06 relaxed it at that spin, aiming at forces under 0.05 eV/Å. Each method was then made self-consistent at that one structure and spin, from HSE06's orbitals. The contact term includes VASP's perturbative term for the core's polarisation at Au and O, which VASP finds with a GGA's potential in every method. It leaves out the frozen core's polarisation at Si. No quadrupole coupling is given for Au, as the field gradient there depends too much on the PAW file or on spin–orbit coupling. The calculation is scalar-relativistic, with no spin–orbit coupling, and so has no g shift and no orbital term. It has no vibrations either. Nuclear spins, moments and abundances are from EasySpin's table, after Stone (IAEA INDC(NDS)-0658 and 0650).", "lab_check": "For transition-metal guests' own nuclei, the method missed its check against 28 measured couplings: HSE06's median error in a coupling's size was 39%, with 8 within 30%. DD-PBE0's was 39%, r²SCAN's 51% and PBEsol's 48%. Even the 16 d³ and d⁵ ions of V to Fe, which have little orbital moment, were all too small in size in HSE06, by 30 to 57%. The 5 d⁷ and d⁸ ions of Co, Ni and Cu, whose orbital term is left out, were all too large, by 15 to 216%. For nuclei other than transition-metal guests' own, the method passed its check against 73 measured couplings of 45 centres: HSE06's median error in a coupling's size was 7%, with 65 within 30%. DD-PBE0's was 7%, r²SCAN's 10% and PBEsol's 19%. HSE06's median error in 16 measured quadrupole couplings' sizes was 8%, and 58 of 71 centres had the point group of their source's model. Signs weren't checked, and many of the measured values were read from abstracts or from others' tables. Another 8 measured centres have no finished calculation.", "known_error": "In tests in HSE06 on a few centres, the largest coupling of the atom with the most spin changed by up to 7% in a cell twice as large (5 centres, in SiC, AlN, Si₃N₄ and HfO₂), by up to 3% with a higher cutoff and finer grids (9 centres), and by under 1% when relaxed further (10). In the first two of those tests, weaker couplings changed by up to 11% and 6%. All of those were at the Γ point. For five more centres in smaller cells of InGaZnO₄, In₂O₃ and ZnO, three of them at a mean-value point, the higher cutoff and finer grids changed none by over 4%. In narrower gaps the spin reaches further, and the errors are larger: for Se⁺ in Si, in PBEsol, 512 sites on a mesh changed the nearest Si's coupling by about 20%, and a weaker one by over a factor of two. Each PAW file was tested on a few small radicals or free ions, against all-electron X2C in PySCF in the same functional, with the coupling's operator by our own code. Each isotope below has VASP's error in a for the worst test with s-like spin, and for the worst with pure p or d spin, whose a comes from polarisation alone, where there was such a test. Those errors are percentages of the all-electron HSE06 value, and a positive one lies on the side away from zero. With p or d spin, much of r²SCAN's and PBEsol's difference from HSE06 in a is this error in the core's treatment, so b and the atoms' spins compare the functionals more fairly. The field gradients weren't tested in that way. Quadrupole couplings of B, Zn, Ga, Ge and In may be somewhat off. Searching 47 defects again, with three times the random moves, found a state that was over 0.1 eV lower at 5 of their 154 stable charges (3%), all in oxides.", "definitions": "Couplings are for H = S·A·I, with the state's whole spin S, and include the sign of the isotope's magnetic moment. The isotropic part a is the contact term. The axial part b is half of the dipolar principal value of largest size, so an axial tensor has a + 2b along its axis and a − b across it. At g = 2, 28.0 MHz splits a line by 1 mT. Vzz is the electric field gradient's principal value of largest size, and η is |Vxx − Vyy|/|Vzz|. In the methods other than HSE06, b and Vzz are from the principal values whose axes lie nearest to HSE06's. An atom's spin is the net spin, in electrons, of all the space that is nearer to it than to any other atom, so a vacancy's is shared among its neighbours. The parts by angular momentum are those within its PAW sphere, which misses much of a diffuse orbital and can take in some of a neighbour's. Places are in Å from the defect's middle. They and the axes are in the Cartesian frame of the primitive cell below. A small v is a vacancy.", "notes": ["Spin lies in the d shell of Au. Except in high-spin d⁵ and octahedral d³, the missing orbital term can change its couplings by up to a factor of three, or even their sign."], "structure_in_HSE06": {"in_words": "One Au lies 0.74 Å from a 4-fold site of Si, with 4 O at 1.97 to 2.38 Å.", "atoms_as_element_x_y_z_spin": ["Au 0.00 0.00 0.00 0.61", "O -1.61 1.09 -0.33 0.06", "O 1.79 -0.74 0.38 0.06", "O -0.45 -1.64 -1.43 0.15"]}, "spin_on_all_atoms_by_element": {"HSE06": {"Au": 0.61, "O": 0.38, "Si": 0.01}, "DD-PBE0": {"Au": 0.66, "O": 0.33, "Si": 0.01}, "r²SCAN": {"Au": 0.57, "O": 0.42, "Si": 0.02}, "PBEsol": {"Au": 0.53, "O": 0.45, "Si": 0.02}}, "isotopes": {"¹⁹⁷Au": {"I": "3/2", "γ/2π_MHz/T": 0.741, "Q_barn": 0.547, "natural_abundance_percent": 100.0, "tests_on_radicals": {"with pure d spin": {"all_electron_a_in_HSE06_MHz": -179, "VASP's_error_percent": {"HSE06": -9, "PBEsol": 14}}, "with s-like spin": {"all_electron_a_in_HSE06_MHz": 2786, "VASP's_error_percent": {"HSE06": 5, "r²SCAN": 8, "PBEsol": 12}}, "VASP's_error_in_b_in_HSE06_percent": 25}}, "¹⁷O": {"I": "5/2", "γ/2π_MHz/T": -5.774, "Q_barn": -0.0256, "natural_abundance_percent": 0.038, "tests_on_radicals": {"with s-like spin": {"all_electron_a_in_HSE06_MHz": -275, "VASP's_error_percent": {"HSE06": 3, "r²SCAN": 15, "PBEsol": 6}}, "with pure p spin": {"all_electron_a_in_HSE06_MHz": -58.8, "VASP's_error_percent": {"HSE06": 5, "r²SCAN": 69, "PBEsol": 19}}, "VASP's_error_in_b_in_HSE06_percent": 2}}, "²⁹Si": {"I": "1/2", "γ/2π_MHz/T": -8.465, "natural_abundance_percent": 4.6832, "tests_on_radicals": {"with s-like spin": {"all_electron_a_in_HSE06_MHz": -416, "VASP's_error_percent": {"HSE06": 1, "r²SCAN": -5, "PBEsol": 2}}, "with pure p spin": {"all_electron_a_in_HSE06_MHz": -145, "VASP's_error_percent": {"HSE06": 3, "r²SCAN": -15, "PBEsol": 8}}, "VASP's_error_in_b_in_HSE06_percent": -1}}}, "about_the_shells": "No symmetry was imposed on the runs. The approximate point group has those of the crystal's operations that keep the nearby atoms within 0.07 Å (0.2 Å in a flexible network, if its bonds match), and the main spins and their couplings within 15%, in HSE06 or on a mesh if one was run. Spins and tensors are averaged over it, since the supercell and its k-point often have less symmetry than the defect. Where they split like nuclei by more than that, the group found is too low. A shell is the nuclei of one element that lie about as far from the defect's middle and whose principal values match within about 5% of the largest, by symmetry or by chance. Its values are their mean, and its place, neighbours and axis are those of one of them. Only the defect's own atoms, those with the most spin and the most strongly coupled are given, and none that lies nearly as close to the defect's image in the next cell. The values are for one frozen structure, whose spin can be gathered on fewer atoms than ESR finds. A real centre that hops or tunnels between like distortions shows their average, and one on another of the host's sites may differ.", "approximate_point_group": "C1", "shells": [{"nucleus": "¹⁹⁷Au", "count": 1, "role": "the defect's own and the one with the most spin in HSE06", "place_Å": "0.00 0.00 0.00", "neighbours": "4 O at 1.97 to 2.38 Å", "spin_on_each_atom": {"HSE06": 0.609, "DD-PBE0": 0.661, "r²SCAN": 0.566, "PBEsol": 0.526}, "spin_in_its_sphere_in_HSE06": {"s": 0.084, "p": 0.018, "d": 0.446}, "isotropic_a_MHz": {"HSE06": 464, "DD-PBE0": 436, "r²SCAN": 514, "PBEsol": 495}, "core's_part_of_a_in_HSE06_MHz": -73.6, "axial_b_MHz": {"HSE06": 18.7, "DD-PBE0": 21.1, "r²SCAN": 16.2, "PBEsol": 15.0}, "principal_values_in_HSE06_MHz": [501, 463, 427]}, {"nucleus": "¹⁷O", "count": 1, "place_Å": "-0.45 -1.64 -1.43", "from_the_nearest_atom_with_the_most_spin_Å": 2.22, "neighbours": "1 Si at 1.56 Å and 1 Au at 2.22 Å", "spin_on_each_atom": {"HSE06": 0.15, "DD-PBE0": 0.134, "r²SCAN": 0.165, "PBEsol": 0.164}, "spin_in_its_sphere_in_HSE06": {"s": 0.011, "p": 0.13}, "isotropic_a_MHz": {"HSE06": -83.8, "DD-PBE0": -90.2, "r²SCAN": -89.9, "PBEsol": -72.6}, "core's_part_of_a_in_HSE06_MHz": 20.2, "axial_b_MHz": {"HSE06": -25.0, "DD-PBE0": -23.0, "r²SCAN": -27.1, "PBEsol": -25.4}, "principal_values_in_HSE06_MHz": [-134, -58.9, -58.8], "axis_of_b_in_HSE06": "0.38 0.71 0.60", "quadrupole_coupling_eQVzz/h_MHz": {"HSE06": -4.05, "DD-PBE0": -3.95, "r²SCAN": -3.95, "PBEsol": -4.0}, "η_in_HSE06": 0.92}, {"nucleus": "¹⁷O", "count": 1, "place_Å": "-1.21 -1.23 1.64", "from_the_nearest_atom_with_the_most_spin_Å": 2.38, "neighbours": "1 Si at 1.55 Å and 1 Au at 2.38 Å", "spin_on_each_atom": {"HSE06": 0.058, "DD-PBE0": 0.045, "r²SCAN": 0.069, "PBEsol": 0.086}, "spin_in_its_sphere_in_HSE06": {"s": 0.004, "p": 0.05}, "isotropic_a_MHz": {"HSE06": -31.2, "DD-PBE0": -31.0, "r²SCAN": -33.0, "PBEsol": -31.6}, "core's_part_of_a_in_HSE06_MHz": 7.81, "axial_b_MHz": {"HSE06": -9.88, "DD-PBE0": -8.05, "r²SCAN": -11.5, "PBEsol": -13.3}, "principal_values_in_HSE06_MHz": [-51.0, -21.4, -21.3], "axis_of_b_in_HSE06": "0.43 0.70 -0.57", "quadrupole_coupling_eQVzz/h_MHz": {"HSE06": -2.71, "DD-PBE0": -2.78, "r²SCAN": -2.48, "PBEsol": -2.55}, "η_in_HSE06": 0.88}, {"nucleus": "¹⁷O", "count": 1, "place_Å": "1.79 -0.74 0.38", "from_the_nearest_atom_with_the_most_spin_Å": 1.97, "neighbours": "1 Si at 1.57 Å and 1 Au at 1.97 Å", "spin_on_each_atom": {"HSE06": 0.056, "DD-PBE0": 0.05, "r²SCAN": 0.058, "PBEsol": 0.062}, "spin_in_its_sphere_in_HSE06": {"s": 0.002, "p": 0.038}, "isotropic_a_MHz": {"HSE06": -15.2, "DD-PBE0": -19.0, "r²SCAN": -13.4, "PBEsol": -8.71}, "core's_part_of_a_in_HSE06_MHz": 6.42, "axial_b_MHz": {"HSE06": -9.12, "DD-PBE0": -8.52, "r²SCAN": -9.35, "PBEsol": -9.46}, "principal_values_in_HSE06_MHz": [-33.4, -6.31, -5.75], "axis_of_b_in_HSE06": "0.98 0.13 0.16", "quadrupole_coupling_eQVzz/h_MHz": {"HSE06": -4.83, "DD-PBE0": -4.74, "r²SCAN": -4.77, "PBEsol": -4.85}, "η_in_HSE06": 0.78}, {"nucleus": "¹⁷O", "count": 1, "place_Å": "-1.61 1.09 -0.33", "from_the_nearest_atom_with_the_most_spin_Å": 1.97, "neighbours": "1 Si at 1.57 Å and 1 Au at 1.97 Å", "spin_on_each_atom": {"HSE06": 0.061, "DD-PBE0": 0.055, "r²SCAN": 0.064, "PBEsol": 0.068}, "spin_in_its_sphere_in_HSE06": {"s": 0.002, "p": 0.041}, "isotropic_a_MHz": {"HSE06": -12.0, "DD-PBE0": -15.7, "r²SCAN": -11.5, "PBEsol": -6.16}, "core's_part_of_a_in_HSE06_MHz": 7.06, "axial_b_MHz": {"HSE06": -9.86, "DD-PBE0": -9.19, "r²SCAN": -10.2, "PBEsol": -10.2}, "principal_values_in_HSE06_MHz": [-31.7, -2.43, -1.8], "axis_of_b_in_HSE06": "-0.43 0.90 0.04", "quadrupole_coupling_eQVzz/h_MHz": {"HSE06": -4.81, "DD-PBE0": -4.73, "r²SCAN": -4.75, "PBEsol": -4.84}, "η_in_HSE06": 0.77}, {"nucleus": "²⁹Si", "count": 1, "place_Å": "0.54 -2.80 -1.75", "from_the_nearest_atom_with_the_most_spin_Å": 3.35, "neighbours": "4 O at 1.56 to 1.65 Å", "spin_on_each_atom": {"HSE06": 0.006, "DD-PBE0": 0.005, "r²SCAN": 0.007, "PBEsol": 0.009}, "spin_in_its_sphere_in_HSE06": {"s": 0.001, "p": 0.003, "d": 0.003}, "isotropic_a_MHz": {"HSE06": -5.8, "DD-PBE0": -3.85, "r²SCAN": -5.97, "PBEsol": -8.5}, "axial_b_MHz": {"HSE06": -1.98, "DD-PBE0": -1.8, "r²SCAN": -2.15, "PBEsol": -2.14}, "principal_values_in_HSE06_MHz": [-9.76, -4.08, -3.58], "axis_of_b_in_HSE06": "0.91 -0.38 0.15"}, {"nucleus": "¹⁷O", "count": 1, "place_Å": "-0.29 -4.07 -2.38", "from_the_nearest_atom_with_the_most_spin_Å": 4.73, "neighbours": "2 Si at 1.59 to 1.64 Å", "spin_on_each_atom": {"HSE06": 0.006, "DD-PBE0": 0.005, "r²SCAN": 0.007, "PBEsol": 0.008}, "spin_in_its_sphere_in_HSE06": {"s": 0.001, "p": 0.004}, "isotropic_a_MHz": {"HSE06": -7.06, "DD-PBE0": -5.88, "r²SCAN": -8.93, "PBEsol": -9.34}, "core's_part_of_a_in_HSE06_MHz": 0.59, "axial_b_MHz": {"HSE06": -0.98, "DD-PBE0": -0.82, "r²SCAN": -1.2, "PBEsol": -1.21}, "principal_values_in_HSE06_MHz": [-9.01, -6.13, -6.04], "axis_of_b_in_HSE06": "-0.30 0.94 0.17", "quadrupole_coupling_eQVzz/h_MHz": {"HSE06": -5.31, "DD-PBE0": -5.39, "r²SCAN": -5.08, "PBEsol": -5.05}, "η_in_HSE06": 0.24}, {"nucleus": "¹⁷O", "count": 1, "place_Å": "1.03 3.12 1.16", "from_the_nearest_atom_with_the_most_spin_Å": 3.49, "neighbours": "2 Si at 1.61 to 1.62 Å", "spin_on_each_atom": {"HSE06": 0.012, "DD-PBE0": 0.011, "r²SCAN": 0.013, "PBEsol": 0.013}, "spin_in_its_sphere_in_HSE06": {"p": 0.003}, "isotropic_a_MHz": {"HSE06": -3.69, "DD-PBE0": -3.4, "r²SCAN": -4.96, "PBEsol": -4.39}, "core's_part_of_a_in_HSE06_MHz": 0.5, "axial_b_MHz": {"HSE06": -0.88, "DD-PBE0": -0.86, "r²SCAN": -1.04, "PBEsol": -0.88}, "principal_values_in_HSE06_MHz": [-5.46, -2.83, -2.79], "axis_of_b_in_HSE06": "0.27 0.90 0.33", "quadrupole_coupling_eQVzz/h_MHz": {"HSE06": -5.44, "DD-PBE0": -5.52, "r²SCAN": -5.2, "PBEsol": -5.18}, "η_in_HSE06": 0.19}], "agreement_between_methods": {"about": "Each is against HSE06. The overlap is 1 − Σ|s − s′|/Σ(|s| + |s′|) over all atoms, and is 1 where their spins are the same. The counts and the mean are over the shells above that have a principal value of 5 MHz or more in HSE06, and the mean is of the changes' sizes, in the principal value whose axis lies nearest to that of HSE06's largest.", "DD-PBE0": {"overlap_of_the_atoms'_spins": 0.95, "shells_with_the_same_sign_of_a": "8 of 8", "same_strongest_shell": true, "mean_change_in_the_largest_principal_value_percent": 10}, "r²SCAN": {"overlap_of_the_atoms'_spins": 0.96, "shells_with_the_same_sign_of_a": "8 of 8", "same_strongest_shell": true, "mean_change_in_the_largest_principal_value_percent": 11}, "PBEsol": {"overlap_of_the_atoms'_spins": 0.92, "shells_with_the_same_sign_of_a": "8 of 8", "same_strongest_shell": true, "mean_change_in_the_largest_principal_value_percent": 17}}, "host_crystal": {"space_group": "P3_221", "primitive_cell_Å": ["4.9192 0.0000 0.0000", "-2.4596 4.2602 0.0000", "0.0000 0.0000 5.4160"], "supercell_matrix": [[-2, 1, 0], [-2, -3, 0], [2, 1, 2]], "nearest_image_Å": 13}, "run_times": ["a rough start in PBEsol or PBEsol+U, an HSE06 relaxation, and the couplings in HSE06 and then in the three other methods, in VASP (144 atoms): 8,215 s on 16 vCPUs (AMD EPYC)."]}